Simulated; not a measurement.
{"formula": "Sr2Si5N8", "space_group": "Pmn2_1", "property": "effective masses", "method": {"name": "r²SCAN without spin–orbit coupling or phonons, as the bare bands' conductivity masses, averaged over each edge's carriers at 300 K", "program": "The DFT code and BoltzTraP2 26.3.1", "known_error": "In our tests against HSE06 with spin–orbit coupling, r²SCAN's mean masses were 8% off for the electrons of 12 semiconductors and 13% off for the holes of nine, which were mostly too light."}, "notes": ["A carrier's mass is the harmonic mean over directions.", "The distance to the next band is the least at one k-point, among the states within 0.1 eV of the edge.", "Coordinates of k are in the reciprocal axes of the conventional cell.", "The remaining notes are on the crystal's structure and ground state.", "The gap in r²SCAN is typically 20 to 30% too narrow, by our tests."], "caution": "Some of these results are doubtful; see the notes after them.", "values": {"electron_mass_mₑ": 1.2, "electron_masses_by_direction_mₑ": {"along c": 0.68, "along a": 1.4, "along b": 3.2}, "electron_density_of_states_mass_mₑ": 2.0, "effective_density_of_conduction_states_at_300_K_per_cm3": 6.9e+19, "conduction_bottom_at": "zone-boundary point k = (0, 0.5, 0)", "distance_to_the_next_conduction_band_eV": 0.0, "hole_mass_mₑ": 1.8, "hole_masses_by_direction_mₑ": {"along a": 0.95, "along b": 2.4, "along c": 5.1}, "hole_density_of_states_mass_mₑ": 3.0, "effective_density_of_valence_states_at_300_K_per_cm3": 1.3e+20, "valence_top_at": "near k = (0, 0.2, 0)", "distance_to_the_next_valence_band_eV": 0.0}, "structure": {"cell": {"a": 5.707, "b": 6.833, "c": 9.332}, "sites": [["Sr", "2a", 0, 0.1169, 0], ["Sr", "2a", 0, 0.1285, 0.3682], ["Si", "2a", 0, 0.5801, 0.9071], ["Si", "2a", 0, 0.5982, 0.4663], ["Si", "2a", 0, 0.9453, 0.6907], ["Si", "4b", 0.2482, 0.6672, 0.1854], ["N", "2a", 0, 0.414, 0.5951], ["N", "2a", 0, 0.5746, 0.0965], ["N", "2a", 0, 0.8093, 0.8461], ["N", "2a", 0, 0.8255, 0.5299], ["N", "4b", 0.2473, 0.0872, 0.6964], ["N", "4b", 0.2494, 0.556, 0.3573]], "relaxed_in": "r²SCAN", "starting_structure": "a calculated one from the Materials Project"}, "ground_state": {"method": "r²SCAN", "program": "dft", "energy_above_hull_meV_per_atom": 0, "magnetic_order": "none"}, "notes_on_the_results": {"notes": ["HSE06 puts the conduction bottom at Γ, so the electrons' masses may differ from these."]}, "run_times": {"this_property": ["r²SCAN single point with band energies, 5 runs (30 atoms, 36 k-points): from 12 s (bands at 39 k-points) to 78 s (bands at 320 k-points) on 16 vCPUs (AMD EPYC), summing to 3.7 min.", "r²SCAN single point with band energies (30 atoms, 36 k-points, bands at 1 k-point): 15 s on 4 vCPUs (AMD EPYC).", "BoltzTraP2, band interpolation and Boltzmann transport (30 atoms, 9 bands, 433 irreducible k-points): 5 s on 4 vCPUs (AMD EPYC).", "Together these used 61 vCPU-minutes."]}}